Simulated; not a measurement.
{"formula": "CeZnSbN", "space_group": "P4/nmm", "property": "effective masses", "method": {"name": "r²SCAN without spin–orbit coupling or phonons, as the bare bands' conductivity masses, averaged over each edge's carriers at 300 K", "program": "The DFT code and BoltzTraP2 26.3.1"}, "notes": ["A carrier's mass is the harmonic mean over directions.", "The distance to the next band is the least at one k-point, among the states within 0.1 eV of the edge.", "Spin–orbit coupling on its heavy atoms can change the masses markedly.", "Spin–orbit coupling splits a degenerate valence top, and can make the holes' density-of-states mass lighter.", "Coordinates of k are in the reciprocal axes of the conventional cell.", "The remaining notes are on the crystal's structure and ground state.", "With spin–orbit coupling a gap in r²SCAN is usually too narrow, so it needn't be nearer the real one than the gap without."], "caution": "Some of these results are doubtful; see the notes after them.", "values": {"electron_mass_mₑ": 6.5, "electron_masses_by_direction_mₑ": {"in the ab plane": 7.5, "along c": 5.1}, "electron_density_of_states_mass_mₑ": 16, "effective_density_of_conduction_states_at_300_K_per_cm3": 1.5e+21, "conduction_bottom_at": "near k = (0.41, 0, 0.5)", "distance_to_the_next_conduction_band_eV": 0.0, "hole_mass_mₑ": 0.54, "hole_masses_by_direction_mₑ": {"in the ab plane": 0.42, "along c": 1.2}, "hole_density_of_states_mass_mₑ": 1.4, "effective_density_of_valence_states_at_300_K_per_cm3": 4e+19, "valence_top_at": "Γ", "distance_to_the_next_valence_band_eV": 0.0}, "structure": {"origin_choice": 2, "cell": {"a": 4.111, "c": 9.586}, "sites": [["Ce", "2c", 0.25, 0.25, 0.3901], ["Zn", "2a", 0.75, 0.25, 0], ["Sb", "2c", 0.25, 0.25, 0.8161], ["N", "2b", 0.75, 0.25, 0.5]], "relaxed_in": "r²SCAN", "starting_structure": "a calculated one, made by putting other elements into a structure from the Materials Project or the Crystallography Open Database and relaxing it with the learned potential PET-OMat"}, "ground_state": {"method": "r²SCAN", "program": "dft", "energy_above_hull_meV_per_atom": 0, "magnetic_order": "none"}, "notes_on_the_results": {"notes": ["The conduction band comes within 0.02 eV of its bottom at Γ too.", "Two bands meet at the valence top, to within 5 meV.", "Spin–orbit coupling may invert these bands, which would make these masses false.", "The conduction band may be cerium's 4f, which r²SCAN misplaces.", "The remaining notes are on the crystal's structure and ground state.", "In r²SCAN, a gap as narrow as this crystal's is often half the real one, or less.", "Spin–orbit coupling takes the ground state's density of states at the Fermi level from 0.00 to 0.55 per eV per atom."], "on_the_method": {"known_error": "We have no test on bands as narrow as its electrons', whose masses depend strongly on the functional, and whose real carriers often hop as small polarons."}}, "run_times": {"this_property": ["r²SCAN single point with band energies, 2 runs (8 atoms, 128 k-points): 8 s (bands at 40 k-points) and 9 s (bands at 1 k-point) on 4 vCPUs.", "r²SCAN single point with band energies, 5 runs (8 atoms, 128 k-points): from 6 s (bands at 208 k-points) to 17 s (bands at 320 k-points) on 16 vCPUs, summing to 47 s.", "BoltzTraP2, band interpolation and Boltzmann transport (8 atoms, 14 bands, 713 irreducible k-points): 22 s on 4 vCPUs (Intel Xeon).", "Together these used 15 vCPU-minutes."]}}